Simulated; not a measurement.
{"formula": "C16H15N3O2", "space_group": "Cc", "property": "spin–orbit splittings at the band edges", "method": {"name": "r²SCAN with spin–orbit coupling", "program": "dft", "known_error": "In our tests on 11 semiconductors with no atom heavier than tellurium, r²SCAN's split-off energies were typically 5% under the measured ones (in Carrier and Wei, arXiv:cond-mat/0403409), while its gaps are usually too narrow, and its spin splittings have had only one test against measurement (Sakano et al., arXiv:1205.3005)."}, "notes": ["The bands, and so the gap, were made self-consistent with spin–orbit coupling, with no atom moved.", "The remaining notes are on the crystal's structure and ground state.", "In a crystal of molecules, the gap in r²SCAN+rVV10 was typically 35 to 45% narrower than by G₀W₀ in our tests."], "values": {"r²SCAN_gap_without_the_coupling_eV": 2.83, "r²SCAN_gap_with_the_coupling_eV": 2.83, "valence_top_at": "Γ", "conduction_bottom_at": "Γ", "valence_spin_splitting_meV": 0, "valence_spin_splitting_coefficient_α_eV_Å": "under 0.05", "conduction_spin_splitting_meV": 0, "conduction_spin_splitting_coefficient_α_eV_Å": "under 0.05"}, "structure": {"cell": {"a": 31.175, "b": 5.71, "c": 7.027, "beta": 96.7}, "sites": [["C", "4a", 0, 0.0377, 0], ["C", "4a", 0.0585, 0.2144, 0.4472], ["C", "4a", 0.0696, 0.4287, 0.3713], ["C", "4a", 0.0897, 0.0409, 0.4862], ["C", "4a", 0.1117, 0.4716, 0.3387], ["C", "4a", 0.132, 0.0856, 0.4528], ["C", "4a", 0.1437, 0.3009, 0.3799], ["C", "4a", 0.1878, 0.3523, 0.3454], ["C", "4a", 0.2217, 0.2046, 0.3193], ["C", "4a", 0.2978, 0.2985, 0.262], ["C", "4a", 0.3086, 0.0836, 0.1878], ["C", "4a", 0.3295, 0.4685, 0.3073], ["C", "4a", 0.3511, 0.0383, 0.1565], ["C", "4a", 0.3715, 0.4242, 0.2744], ["C", "4a", 0.3825, 0.2104, 0.197], ["C", "4a", 0.4413, 0.0413, 0.6462], ["H", "4a", 0.0177, 0.1302, 0.1205], ["H", "4a", 0.0447, 0.4404, 0.8374], ["H", "4a", 0.0819, 0.1267, 0.0454], ["H", "4a", 0.1202, 0.3629, 0.7779], ["H", "4a", 0.1562, 0.0501, 0.9846], ["H", "4a", 0.2244, 0.0161, 0.3174], ["H", "4a", 0.2841, 0.0502, 0.6547], ["H", "4a", 0.3209, 0.3674, 0.8698], ["H", "4a", 0.3588, 0.1293, 0.5972], ["H", "4a", 0.3965, 0.4463, 0.8104], ["H", "4a", 0.4239, 0.1349, 0.5259], ["H", "4a", 0.4401, 0.141, 0.7784], ["H", "4a", 0.4748, 0.0168, 0.6206], ["H", "4a", 0.4665, 0.5151, 0.026], ["H", "4a", 0.5014, 0.3614, 0.3685], ["O", "4a", 0.0162, 0.1928, 0.4796], ["O", "4a", 0.4246, 0.1889, 0.1654], ["N", "4a", 0.2021, 0.4227, 0.8339], ["N", "4a", 0.2424, 0.4233, 0.8028], ["N", "4a", 0.2549, 0.3502, 0.294]], "relaxed_in": "r²SCAN+rVV10", "starting_structure": "a measured one from the Crystallography Open Database"}, "ground_state": {"method": "r²SCAN+rVV10", "program": "dft", "energy_above_hull_meV_per_atom": 251, "magnetic_order": "none"}, "notes_on_the_results": {"notes": ["Without the coupling, neither edge is a threefold level that lies clear of the other bands, so no split-off energy is given.", "Spins at the valence edge: the band's two branches lie within 1 meV of each other. Near Γ they have no splitting that is linear in k, or one with a coefficient under 0.05 eV Å.", "Spins at the conduction edge: the band's two branches lie within 1 meV of each other. Near Γ they have no splitting that is linear in k, or one with a coefficient under 0.05 eV Å.", "The remaining notes are on the crystal's structure and ground state.", "Its volume ends 8% smaller and its cell's c ends 8% shorter than in the measured structure from which it began. The calculation leaves out thermal and zero-point expansion."]}, "run_times": {"this_property": ["r²SCAN single point, 2 runs (72 atoms): 17 s (64 k-points) and 18 s (20 k-points) on 16 vCPUs.", "r²SCAN single point with band energies, 2 runs (72 atoms, 20 k-points): 27 s (bands at 5 k-points) and 37 s (bands at 44 k-points) on 16 vCPUs (Intel Xeon).", "r²SCAN+SOC single point with band energies (72 atoms, 20 k-points, with a search for the band edges over many further k-points): 3.9 min on 16 vCPUs (Intel Xeon).", "Together these used 89 vCPU-minutes."]}}